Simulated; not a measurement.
{"formula": "CrV2Se4S2", "space_group": "P3m1", "property": "magnetocrystalline anisotropy and orbital moments", "method": {"name": "r²SCAN with spin–orbit coupling, in the projected form, by second variation, summed by tetrahedra", "program": "dft", "known_error": "On 20 ferromagnetic metals in our tests, given their measured structures and orders, it had the measured easy direction for 16 and the anisotropy constant within a factor of two for 10, but another order can reverse its sign. r²SCAN has no unique form for spins that can tilt. On 60 random magnets with small cells, in the DFT code but with smearing, older PAW data and coarser k-meshes, the spin–orbit part in its multicollinear form, which we trust less, differed from the projected form's by a median of 21%, and had the other sign for 6. In the projected form, second variation came within 10% of self-consistent runs for 56 of the 58 of those that had both."}, "notes": ["The anisotropy is for 0 K, and includes the dipolar energy. We haven't tested the orbital moments against measurements.", "The remaining notes are on the crystal's structure and ground state.", "Without a U, r²SCAN+rVV10 can turn an insulating sulfide or selenide with moments into a metal, as r²SCAN did GaV₄S₈ in our tests, though most such metals had no gap in HSE06 either.", "r²SCAN+rVV10 can give a metal moments that are too large, or that the real one lacks, and can choose the wrong order."], "caution": "The crystal's structure or ground state is in some doubt; see the notes after the results.", "values": {"anisotropy_constant_MJ_per_m3": -0.74, "anisotropy_energy_meV_per_magnetic_atom": -0.28, "easy_plane_at_right_angles_to": "c", "direction_is_clear_of_the_k_point_error": true, "orbital_moments_μB": {"spins along c": {"Cr": -0.045, "V1": -0.009, "V2": -0.009, "Se1": 0.003, "Se2": 0.003, "Se3": 0.003, "Se4": 0.003, "S1": -0.001, "S2": -0.001}, "spins along a": {"Cr": -0.011, "V1": 0.007, "V2": 0.006, "Se1": 0.004, "Se2": 0.004, "Se3": 0.004, "Se4": 0.005, "S1": 0.002, "S2": 0.002}}}, "structure": {"cell": {"a": 3.299, "c": 19.284}, "sites": [["Cr", "1a", 0, 0, 0], ["V", "1a", 0, 0, 0.3472], ["V", "1b", "1/3", "2/3", 0.6808], ["Se", "1a", 0, 0, 0.5985], ["Se", "1a", 0, 0, 0.7633], ["Se", "1b", "1/3", "2/3", 0.2647], ["Se", "1b", "1/3", "2/3", 0.4296], ["S", "1b", "1/3", "2/3", 0.0736], ["S", "1b", "1/3", "2/3", 0.9262]], "relaxed_in": "r²SCAN+rVV10", "starting_structure": "a calculated one from the Alexandria database"}, "ground_state": {"method": "r²SCAN+rVV10", "program": "dft", "energy_above_hull_meV_per_atom": 133, "magnetic_order": "ferrimagnetic", "kind_of_order_is_decided_in_this_method": false}, "notes_on_the_results": {"notes": ["In the calculated order, spins are parallel out to 5.71 Å, and opposed in all of the Cr–V2 pairs at 6.44 Å and in none of the Cr–Cr pairs at 6.60 Å. An element's sites are numbered as they come in the structure. The real crystal's pattern can be another.", "Spin–orbit coupling is added to the collinear state by second variation. In r²SCAN the spin moments within atomic spheres are Cr 2.28, V1 −1.02, V2 −1.02, Se1 0.09, Se2 0.08, Se3 0.09, Se4 0.09, S1 −0.20, S2 −0.20 μB. The magnetic atoms are taken to be those of Cr, V1 and V2.", "The spins lie in the plane at right angles to c. Along c they cost 0.281 meV per magnetic atom more, so K = −0.74 MJ/m³, to within about 0.02 from the k-points and how they are summed.", "In meV per magnetic atom, the energy along a less that along c is made of −0.253 from spin–orbit coupling in second variation with smearing, +0.005 from removing the smearing and −0.034 from the dipolar fields between the atoms (without a sample's shape). Half the change in each element's spin–orbit energy is Cr +0.040, V −0.095, Se −0.166, S −0.021. That splits what two elements cause together equally between them, and would add up to the first part if second order were exact.", "Orbital moments are means over a site's atoms, projected on orthogonalised (Löwdin) atomic orbitals, in second variation, and positive where parallel to the atom's spin.", "The dipolar part is summed over the spin density of the run without spin–orbit coupling. It leaves out each atom's field on itself, taking an atom to be all the points that lie nearest to it. With touching spheres as the atoms, it would be −0.035 meV per magnetic atom, in place of −0.034.", "In its projected form, r²SCAN sees the spin density only along the direction that is being tested, so a tilt of the spins away from that direction has no exchange field.", "The finest k-mesh has 1,936 points. The directions' energies are summed on it by tetrahedra, which have no smearing but converge more slowly with the k-mesh. The density, the spin and orbital moments and the elements' shares have a Gaussian smearing of 0.1 eV. The PAW data and the cutoff, of 528 eV, are the defaults of the DFT code.", "The remaining notes are on the crystal's structure and ground state.", "The magnetic order is undecided, since the lowest states are too close to rank with confidence.", "The Cr and V ions lie on a symmetry axis and, by a rough count from the net moment, may have their d level partly filled, and no run started from a Jahn–Teller distortion that alternates from ion to ion. So r²SCAN+rVV10 could have missed a gap that needs such a distortion, or an order of the orbitals or charges."]}, "run_times": {"this_property": ["r²SCAN single point (9 atoms, 242 k-points, spin-polarised): 70 s on 4 vCPUs (Intel Xeon).", "NumPy and SciPy, dipolar sum over the spin density: 12 s on 4 vCPUs (Intel Xeon).", "r²SCAN single point with force-theorem magnetic anisotropy, continued from the converged state, 2 runs (9 atoms, 242 k-points, spin-polarised): 92 s and 6.0 min (1,936-point k-mesh for the non-self-consistent bands) on 4 vCPUs (Intel Xeon).", "Together these used 36 vCPU-minutes."]}}